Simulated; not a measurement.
{"formula": "Ba2Pt3SnO12", "space_group": "Cm", "property": "Mössbauer parameters", "of": {"nucleus": "119Sn"}, "method": {"name": "r²SCAN", "program": "dft", "known_error": "In our tests its isomer shifts missed 27 measured ones by 0.12 mm/s on average, and its splittings were typically a quarter off, and too large for tin(II)."}, "notes": ["The parameters are for atoms at rest. Velocities are for the γ ray of 23.87 keV. The splitting has the sign of eQVzz, for the excited level's tabulated quadrupole moment Q of −132 mb (Stone, IAEA, INDC(NDS)-0833, 2021).", "The hyperfine field rests on the calculated magnetic order, leaves out its orbital and dipolar parts, and isn't given as a value. At Sb in Pd₂MnSb it was 15% too large (Phys. Rev. C 13, OSTI 7362589).", "The isomer shift is against CaSnO₃ or SnO₂, from the density at the nucleus by a straight line that is fitted to the measured shifts of 27 sites. How well it ranks similar crystals hasn't been tested.", "Spin–orbit coupling is left out, which can move the gradients at and beside Pt and Sn. In our tests it moved some heavy elements' by next to nothing, and Bi's in Bi₂Se₃ by over half.", "The gradients are those of the magnetic state, whose order, uneven filling of the orbitals or slight distortion can give a site a gradient or an asymmetry that the structure's symmetry forbids.", "The remaining notes are on the crystal's structure and ground state.", "Without a U, r²SCAN can turn an insulating oxide or halide with moments into a metal.", "The magnetic orders were compared without spin–orbit coupling, which is strong on Pt, and can change which is lowest.", "r²SCAN can give a metal moments that are too large, or that the real one lacks, and can choose the wrong order."], "caution": "The crystal's structure or ground state is in some doubt; see the notes after the results.", "structure": {"cell": {"a": 12.334, "b": 7.1, "c": 7.151, "beta": 124.59}, "sites": [["Ba", "2a", 0, 0, 0], ["Ba", "2a", 0.2401, 0, 0.7241], ["Pt", "2a", 0.5878, 0, 0.3699], ["Pt", "4b", 0.337, 0.2507, 0.3651], ["Sn", "2a", 0.5903, 0, 0.8674], ["O", "2a", 0.2633, 0, 0.3264], ["O", "2a", 0.5025, 0, 0.041], ["O", "2a", 0.6801, 0, 0.7004], ["O", "2a", 0.9104, 0, 0.4088], ["O", "4b", 0.2016, 0.2887, 0.4216], ["O", "4b", 0.2097, 0.2703, 0.0338], ["O", "4b", 0.4539, 0.2142, 0.6963], ["O", "4b", 0.4725, 0.2105, 0.3116]], "relaxed_in": "r²SCAN", "starting_structure": "a calculated one from the Alexandria database"}, "values": {"sites": {"Sn": {"isomer_shift_mm_per_s": 0.23, "quadrupole_splitting_mm_per_s": -0.55, "Vzz_1e21_V_per_m2": 6.58, "asymmetry": 0.12, "Vzz_axis": "at 70° to its shortest bond (to O)", "contact_hyperfine_field_T": null}}}, "ground_state": {"method": "r²SCAN", "program": "dft", "energy_above_hull_meV_per_atom": 121, "magnetic_order": "ferromagnetic", "kind_of_order_is_decided_in_this_method": false}, "notes_on_the_results": {"notes": ["At Sn the calculation gives a contact hyperfine field of −9.2 T, counted as positive along the crystal's net spin moment.", "By Löwdin's projections, Sn's valence shell holds 0.84 s and 1.48 p electrons, of which the p orbital along the axis of Vzz holds 0.49 electrons, and the two across it 0.50 each on average. These counts move charge from anions to cations, so they compare only between sites with like neighbours, and to about 0.03 electron. In our tests an imbalance of under 0.2 electron followed the gradient poorly. In a few test crystals an s electron was worth about +3.6 mm/s of shift, and a p electron −0.4.", "The remaining notes are on the crystal's structure and ground state.", "The crystal's relaxation began in space group R-3m with 18 atoms in the primitive cell, and didn't keep that symmetry.", "The magnetic order is undecided, since the lowest states are too close to rank with confidence.", "Spin–orbit coupling takes the ground state's density of states at the Fermi level from 0.26 to 0.35 per eV per atom."]}, "run_times": {"this_property": ["r²SCAN single point with electric field gradients, 2 runs (36 atoms, spin-polarised): 2.4 min (108 k-points) and 3.5 min (192 k-points) on 16 vCPUs (AMD EPYC).", "r²SCAN single point (36 atoms, 256 k-points, spin-polarised): 5.2 min on 16 vCPUs (AMD EPYC).", "Together these used 3.0 vCPU-hours."]}}